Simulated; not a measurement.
{"material": "5 layers of WSe₂, stacked as AbA CaC AbA BaB AbA", "series": ["5 layers of WSe₂: the stacking changes"], "method": "Plane-wave PAW DFT in VASP, with static nuclei and a dipole correction, for a free-standing stack. It's relaxed in r²SCAN+rVV10 at 380 eV and 12×12 k-points, and again in each of rev-vdW-DF2, optB86b-vdW and LDA, on that method's own lattice. The lattice is the lone layer's. HSE06-D3(BJ) gives single points on the r²SCAN+rVV10 structures, at 350 eV and 6×6 k-points. Levels are generalised Kohn–Sham ones, on the mesh and the lines of symmetry, or for HSE06 on its mesh and at the main method's edges and valleys. Spin–orbit coupling is left out unless it's named, and starts with spin were tried in r²SCAN+rVV10. Each layer's type of structure is assumed, and it may never have been made in that form. The stacking is chosen, and keeps its threefold symmetry. It needn't be the lowest. The FFT grids are set by hand, so that compared runs share them, and VASP warns wherever one is under its accurate size.", "definitions": "A stacking's letters are its planes' sites from the bottom, with capitals for the anions and a space between layers. Two layers are parallel if the sites run the same way from the first plane of each to its second. The binding energy is against the layers alone on the same lattice, per area of one interface, and a spacing is between the facing planes of atoms. The potential's step is the electrostatic potential in the vacuum above less that below, and so is positive where the dipole points up. An electron's vacuum level is that much higher below than above. The polarisation is the dipole per area, which is ε₀ times the step. The moved electrons are those that cross the middle of a gap as the layers are put together.", "known_errors": ["Against measurements, r²SCAN+rVV10's mean absolute error, as a share of their mean, is 16% for the steps of BN's and four dichalcogenides' parallel stacks of 2 to 6 layers (chiefly Wang et al., arXiv:2108.07659, and Cao et al., arXiv:2407.20303; 14 values, mostly too low; 18% in changes between like cases, with 13 of 16 the right way; mark met); 0.3% for hexagonal layers' lattice constants, against their bulk crystals' (11 values, mostly too high; 2.2% in changes between like cases, with 53 of 53 the right way; mark met); 1.6% for the distances between layers' middles, against their bulk crystals' (13 values, mostly too high; 3.4% in changes between like cases, with 67 of 67 the right way; mark met). The marks are our own, and were set beforehand.", "r²SCAN+rVV10's steps are 10% off measured ones in bilayers and 20% in thicker stacks, for BN and dichalcogenides. It puts MoS₂'s above those of WS₂, MoSe₂ and WSe₂, where the one study of all four puts it lowest.", "The LDA has no long-range dispersion. Its binding energies in an early sample of bilayers differ from r²SCAN+rVV10's by 34% (144 cases, mostly below, and 50% at worst).", "Band edges and gaps weren't checked against measurements. These methods' gaps, HSE06's included, are usually under a free layer's quasiparticle gap."], "layers": [{"layer": "WSe₂", "structure": "trigonal prismatic (H)", "r²SCAN+rVV10": {"own_lattice_constant_A": 3.303, "strain_percent": 0.0, "size_of_its_own_step_V": 0.0}}], "each_layer_against_the_one_below": ["parallel", "parallel", "antiparallel", "antiparallel"], "lattice_constant_A": {"r²SCAN+rVV10": 3.303, "rev-vdW-DF2": 3.299, "optB86b-vdW": 3.297, "LDA": 3.252}, "binding_energy_meV_per_A2": {"r²SCAN+rVV10": 22.2, "LDA": 12.93}, "spacings_from_the_bottom_A": {"r²SCAN+rVV10": [3.28, 3.272, 3.259, 3.266], "rev-vdW-DF2": [3.186, 3.186, 3.178, 3.177], "optB86b-vdW": [3.199, 3.199, 3.188, 3.188], "LDA": [3.084, 3.091, 3.073, 3.066]}, "potential's_step_mV": {"r²SCAN+rVV10": -0.7, "rev-vdW-DF2": 0.0, "optB86b-vdW": -0.1, "LDA": 1.0, "HSE06-D3(BJ)": -0.9}, "methods_agree_on_its_sign": "too small to tell", "polarisation_pC_per_m": {"r²SCAN+rVV10": -0.006, "rev-vdW-DF2": 0.0, "optB86b-vdW": -0.001, "LDA": 0.009, "HSE06-D3(BJ)": -0.008}, "rise_of_the_mean_potential_at_the_atoms_from_each_layer_to_the_next_mV": {"r²SCAN+rVV10": [53.5, -47.0, -1.0, -7.2], "rev-vdW-DF2": [60.7, -51.1, -1.1, -9.7], "rev-vdW-DF2 with spin–orbit coupling": [59.7, -50.6, -1.4, -9.3], "optB86b-vdW": [57.1, -48.6, -1.1, -8.8], "LDA": [75.7, -62.1, -1.1, -13.2], "HSE06": [51.0, -44.2, -0.8, -7.5]}, "electrons_moved_up_across_each_gap_1e12_per_cm2": {"r²SCAN+rVV10": [-1.51, 1.46, -0.02, 0.1]}, "gap_eV": {"r²SCAN+rVV10": 1.233, "rev-vdW-DF2": 1.044, "rev-vdW-DF2 with spin–orbit coupling": 0.918, "optB86b-vdW": 1.069, "LDA": 0.957, "HSE06": 1.625}, "valence_and_conduction_edges_against_the_vacuum_above_eV": {"r²SCAN+rVV10": [-5.078, -3.845], "rev-vdW-DF2": [-5.102, -4.058], "rev-vdW-DF2 with spin–orbit coupling": [-5.047, -4.129], "optB86b-vdW": [-5.064, -3.995], "LDA": [-5.081, -4.124], "HSE06": [-5.253, -3.627]}, "their_places": {"r²SCAN+rVV10": ["Γ, with 4%, 19%, 38%, 32% and 7% on the layers from the bottom", "0.53 of the way from Γ to K, with 7%, 26%, 31%, 27% and 10% on the layers from the bottom"], "rev-vdW-DF2 with spin–orbit coupling": ["Γ, with 4%, 18%, 38%, 32% and 7% on the layers from the bottom", "0.56 of the way from Γ to K, with 14%, 42%, 31%, 9% and 4% on the layers from the bottom"], "HSE06": ["Γ, with 4%, 20%, 38%, 31% and 7% on the layers from the bottom", "0.53 of the way from Γ to K, with 7%, 24%, 31%, 27% and 10% on the layers from the bottom"]}, "r²SCAN+rVV10_structure": {"cell_A": [[2.8606, -1.6516, 0.0], [2.8606, 1.6516, 0.0], [0.0, 0.0, 44.0]], "fractional_positions": {"Se": "0.0000 0.0000 0.1618; 0.0000 0.0000 0.2376; 0.6667 0.6667 0.3121; 0.6667 0.6667 0.3879; 0.0000 0.0000 0.4623; 0.0000 0.0000 0.5381; 0.3333 0.3333 0.6121; 0.3333 0.3333 0.6880; 0.0000 0.0000 0.7622; 0.0000 0.0000 0.8380", "W": "0.3333 0.3333 0.1997; 0.0000 0.0000 0.3500; 0.3333 0.3333 0.5002; 0.0000 0.0000 0.6501; 0.3333 0.3333 0.8001"}}, "run_times": ["r²SCAN+rVV10 relaxation in VASP, 3 runs (3 atoms): 64 to 112 s each on 8 vCPUs (AMD EPYC).", "r²SCAN+rVV10 relaxation in VASP (15 atoms): 800 s on 16 vCPUs (AMD EPYC).", "r²SCAN+rVV10 single point and bands in VASP (15 atoms): 316 s on 32 vCPUs (AMD EPYC).", "rev-vdW-DF2 relaxation in VASP, 2 runs (3 atoms): 71 to 74 s each on 8 vCPUs (AMD EPYC).", "rev-vdW-DF2 relaxation in VASP (15 atoms): 398 s on 16 vCPUs (Intel Xeon).", "rev-vdW-DF2 single point and bands in VASP (15 atoms): 267 s on 16 vCPUs (Intel Xeon).", "rev-vdW-DF2 single point and bands with spin–orbit coupling in VASP (15 atoms): 1,064 s on 32 vCPUs (AMD EPYC).", "optB86b-vdW relaxation in VASP, 2 runs (3 atoms): 71 to 81 s each on 8 vCPUs (AMD EPYC, Intel Xeon).", "optB86b-vdW relaxation in VASP (15 atoms): 481 s on 16 vCPUs (Intel Xeon).", "optB86b-vdW single point and bands in VASP (15 atoms): 189 s on 16 vCPUs (AMD EPYC).", "LDA relaxation in VASP, 2 runs (3 atoms): 26 to 29 s each on 8 vCPUs (AMD EPYC).", "LDA relaxation in VASP (15 atoms): 556 s on 16 vCPUs (AMD EPYC).", "LDA single point and bands in VASP (15 atoms): 247 s on 16 vCPUs (Intel Xeon).", "r²SCAN+rVV10 single points with spin in VASP (15 atoms): 1,614 s on 16 vCPUs (AMD EPYC).", "r²SCAN+rVV10 single points of the layers, together and alone, in VASP (15 atoms): 707 s on 16 vCPUs (AMD EPYC).", "HSE06-D3(BJ) single point in VASP (15 atoms): 870 s on 32 vCPUs (AMD EPYC)."]}